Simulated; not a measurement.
{"subject": "Diffusion of one Mo adatom on two layers of pseudomorphic Ru on Rh(111)", "series": ["Adatoms on two layers of pseudomorphic Ru on Rh(111), in which the adatom changes", "Mo adatoms on Rh(111), with a pseudomorphic cap beneath them, in which the cap changes"], "substrate": "The cell has Rh₄₈Ru₃₂ and one adatom, in 10.69 × 10.69 Å at 60°, and is 24.1 Å high. It was cut from the fcc crystal (a = 3.780 Å in PBEsol), with close-packed rows along x, and its lowest 32 atoms are held. The added element's arrangement is a chosen model, begun on the sites that continue the metal's own stacking, and wasn't compared with others, such as mixed, clustered or misfitted ones. The clean slab was relaxed in each semilocal method, also from one random shake, which found nothing lower by over 0.02 eV. No other reconstruction was tried, whatever the real face does.", "method": {"PBEsol": "Plane-wave PAW in the DFT code, with a cutoff of 420 eV (the middle of a smooth one), 3 × 3 k-points centred on Γ, Gaussian smearing of 0.15 eV extrapolated to zero, and a dipole correction. Sites and saddles were run without spin, unless a test of each found a lower magnetic state. Each site and saddle is converged to 0.03 eV/Å on DFT's own forces, and each saddle's DFT curvature along its path is negative or nearly zero, unless a doubt says otherwise. Forces had an SCF tolerance of 1e-6 eV an atom, which is looser than the default. Each energy had the default, and the program's search for lower electronic states. In a magnetic slab that search keeps the order of the slab's moments.", "r²SCAN+rVV10": "Converged in the same way at its own lattice constant (+0.2%), with a cutoff of 450 eV. Its points began at PBEsol's, and it had no search of its own for other sites or paths.", "RPBE": "Converged in the same way at its own lattice constant (+1.9%), with a cutoff of 420 eV. Its points began at PBEsol's, and it had no search of its own for other sites or paths.", "search": "The learned potential PET-MAD-S v1.6.0, corrected to this case's 13 PBEsol points, proposed the structures. From 6 unlike places it found 2 sites and traced 2 paths between sites, and 1 exchange with one surface atom, of which DFT followed the lowest if it came within about 0.6 eV of the hops. Every energy here is DFT's, but which sites a saddle joins, and the stability of each point in other directions, rest on that corrected potential. An exchange that DFT didn't follow can still end far below the adatom's lowest site.", "left_out": "The energies have no zero-point or thermal part, and no spin–orbit coupling. The cell is neutral, and the surface has no defects but those named."}, "known_errors": ["No measurement on a strained, capped, alloyed or partly covered metal was compared. Against 87 measured barriers on flat faces, mostly of metals, r²SCAN+rVV10's median error is 26% (0.08 eV), more often too high than too low, which misses our mark of 20%. Between cases that share an adatom or a substrate and differ by over 0.1 eV, it has the right order in 169 of 186 pairs, with a mean error of 47% of the mean difference. The measurements have errors too, and those of different laboratories sometimes differ severalfold. On the 67 that all three have, the median errors are 25% in r²SCAN+rVV10, 26% in PBEsol and 19% in RPBE.", "Against 26 measured adsorption energies of metal atoms, nearly all on metals, r²SCAN+rVV10's median error is 26% (0.53 eV; always guessing the measured median gives 15%), and it binds too strongly in 21. That misses our mark of 10%.", "A harder search from other starts, begun on another potential, was made for 24 random cases of this sort. It changed none of 31 barriers by over 0.03 eV, and 2 more had a value in only one of the searches. Rearranged structures are only met by chance, and it met one over 0.1 eV below the usual search's lowest in 1 of those cases. In one its lowest site was 1.6 eV (20%) higher.", "In 15 random cases on flat metals, two more layers with a finer k-mesh and more vacuum changed barriers by a mean of 0.01 eV (2% of their mean size) and at most 0.03 eV, and adsorption energies by a mean of 0.04 eV (1% or less of their mean size) and at most 0.14 eV. In 1 case the larger cell gave no barrier. In one more the two cells' lowest sites were unlike structures, 2.8 eV apart.", "In 11 random cases on flat metals, a wider cell changed barriers by a mean of 0.01 eV (3% of their mean size) and at most 0.07 eV, and adsorption energies by a mean of 0.04 eV (1% of their mean size) and at most 0.11 eV. In one more the two cells' lowest sites were unlike structures, 1.1 eV apart."], "meanings": "An adsorption energy is from the clean slab and the free atom, and is negative where the atom binds. A barrier for hopping is the highest saddle on the lowest route that was found from the adatom's lowest site to a copy of it, less that site's energy. A structure counts as rearranged, and not as a site, if an atom of the slab has left its place, or if the adatom lies over 2 Å below where it would touch the slab from above (by covalent radii).", "doubts": ["Some of these results are doubtful; see the notes after them."], "energies_eV": {"barrier for hopping, in the easiest direction": {"PBEsol": 0.607, "r²SCAN+rVV10": 0.632, "RPBE": 0.563}, "adsorption energy": {"PBEsol": -5.899, "r²SCAN+rVV10": -4.822, "RPBE": -4.611}}, "agreement_between_methods": ["The barrier for hopping spans 0.069 eV among these 3 methods, or 11% of their mean size.", "The adsorption energy spans 1.288 eV among these 3 methods, or 25% of their mean size.", "They agree on the sign of each energy that more than one of them gives."], "rates_per_second": {"about": "At 25, 100, 250 and 400 °C, for crossing one copy of that saddle from the site that its barrier counts from, by transition-state theory with no tunnelling or recrossing. Every method takes PBEsol's prefactors, which treat the adatom alone, on a held slab, as a quantum harmonic oscillator. The prefactors haven't been checked against measurements, and an error of 0.1 eV in a barrier changes a rate 49-fold at 25 °C and 5.6-fold at 400 °C.", "hopping, in the easiest direction": {"prefactor": "3.1e12, 3.1e12, 3.1e12, 3.1e12 (from vibrations of 3.4, 3.4 and 7.5 THz at the site, and 4.0 and 7.2 THz across the saddle)", "PBEsol": "1.7e2, 2.0e4, 4.4e6, 8.8e7", "r²SCAN+rVV10": "6.5e1, 9.1e3, 2.5e6, 5.7e7", "RPBE": "9.5e2, 7.7e4, 1.2e7, 1.9e8", "fastest_over_slowest": "15, 8.5, 4.6, 3.3"}}, "routes_in_PBEsol": {"barrier for hopping, in the easiest direction": "Routes of this height span the whole plane. On the corrected potential one of them has 2 moves, of 1.5 and 1.5 Å, and advances by (-1.3, 2.3) Å."}, "sites_and_saddles_in_PBEsol": {"lowest site": {"place": "an hcp hollow (above an atom of the second layer)", "nearest_neighbours_A": "3 Ru at 2.34", "height_over_the_clean_slab's_outermost_atom_A": 1.71, "most_displaced_atom_of_the_slab": "Ru, by 0.13 Å", "adatom's_Bader_charge_e": 0.46, "adatom's_Hirshfeld_moment_muB": 0.0, "change_in_the_work_function_eV": -0.62, "atoms_around_the_adatom_A": "Mo 0.00 0.00 0.00; Ru 0.00 -1.66 -1.65; Ru -1.43 0.83 -1.65; Ru 1.43 0.83 -1.65; Ru 0.00 3.10 -1.71; Ru -2.68 -1.55 -1.71; Ru 2.69 -1.55 -1.71; Ru 0.00 0.00 -3.81"}, "saddle of the hop": {"energy_over_the_lowest_site_eV": 0.607, "place": "0.4 Å from a bridge", "nearest_neighbours_A": "2 Ru at 2.27, 1 Ru at 2.56", "height_over_the_clean_slab's_outermost_atom_A": 1.74, "most_displaced_atom_of_the_slab": "Ru, by 0.16 Å", "adatom's_Bader_charge_e": 0.46, "adatom's_Hirshfeld_moment_muB": 0.0, "change_in_the_work_function_eV": -0.6, "adatom's_rough_share_of_the_motion_along_the_path": 0.87, "atoms_around_the_adatom_A": "Mo 0.00 0.00 0.00; Ru -1.06 -1.10 -1.68; Ru 0.43 1.47 -1.68; Ru 1.71 -0.99 -1.63; Ru -2.34 1.35 -1.70; Ru 0.35 -3.31 -1.73; Ru 3.04 1.35 -1.73; Ru -0.99 0.57 -3.81; Ru -3.68 -0.97 -1.75; Ru -1.00 3.67 -1.75; Ru 1.67 0.57 -3.80; Ru 0.35 -1.73 -3.80"}, "other site 1": {"energy_over_the_lowest_site_eV": 0.569, "place": "an fcc hollow (above no atom of the second layer)", "nearest_neighbours_A": "3 Ru at 2.33", "height_over_the_clean_slab's_outermost_atom_A": 1.76, "most_displaced_atom_of_the_slab": "Ru, by 0.14 Å", "adatom's_Bader_charge_e": 0.48, "adatom's_Hirshfeld_moment_muB": 0.0, "change_in_the_work_function_eV": -0.58, "atoms_around_the_adatom_A": "Mo 0.00 0.00 0.00; Ru 1.42 -0.82 -1.66; Ru 0.00 1.64 -1.66; Ru -1.42 -0.82 -1.66; Ru 0.00 -3.10 -1.74; Ru -2.69 1.55 -1.74; Ru 2.69 1.55 -1.74; Ru 0.00 -1.53 -3.82; Ru -1.33 0.77 -3.82; Ru 1.33 0.77 -3.82"}}, "clean_surface": {"work_function_eV": {"PBEsol": 5.03, "r²SCAN+rVV10": 5.01, "RPBE": 4.71}, "top_layer's_d_band_centre_from_the_Fermi_level_eV": {"PBEsol": {"Ru": -1.55}}, "largest_Hirshfeld_moment_of_an_atom_muB": {"PBEsol": 0.0, "r²SCAN+rVV10": 0.52, "RPBE": 0.0}}, "free_atom": {"moment_muB": {"PBEsol": 6.0, "r²SCAN+rVV10": 6.0, "RPBE": 6.0}}, "notes_on_the_results": {"doubts": ["The clean slab is magnetic in r²SCAN+rVV10 (up to 0.52 μB on an atom), but not in PBEsol and RPBE. That magnetism may be an error of the functional, which its values then carry."]}, "run_times": ["r²SCAN+rVV10 relaxation of a bulk metal in the DFT code (1 atoms): 9 s on 8 vCPUs (AMD EPYC).", "r²SCAN+rVV10 relaxation of a clean slab (80 atoms): 1,575 s on 16 vCPUs (AMD EPYC).", "PBEsol relaxation of a bulk metal in the DFT code (1 atoms): 8 s on 8 vCPUs (AMD EPYC).", "PBEsol relaxation of a clean slab, 2 runs (80 atoms): 64 to 502 s each on 16 vCPUs (AMD EPYC).", "search for sites and paths on the learned potential PET-MAD-S v1.6.0 (81 atoms): 251 s on 8 vCPUs (AMD EPYC).", "PBEsol single points that steer the search in the DFT code, 2 runs (81 atoms): 213 to 395 s each on 16 vCPUs (AMD EPYC 9755, Intel Xeon).", "search for sites and paths on the learned potential PET-MAD-S v1.6.0, corrected to the DFT points so far, 3 runs (81 atoms): 150 to 373 s each on 8 vCPUs (AMD EPYC).", "PBEsol points that settle a minimum, and its search for lower states, in the DFT code, 2 runs (81 atoms): 599 to 600 s each on 16 vCPUs (Intel Xeon 6975P-C).", "PBEsol points that settle a saddle, and its search for lower states, in the DFT code (81 atoms): 755 s on 16 vCPUs (AMD EPYC 9755).", "PBEsol single point of a clean slab, with the search for lower states, in the DFT code (80 atoms): 457 s on 16 vCPUs (AMD EPYC).", "PBEsol states of a free atom in the DFT code (1 atoms): 10 s on 8 vCPUs (AMD EPYC).", "PBEsol single points for the adatom's vibrations in the DFT code, 2 runs (81 atoms): 161 to 343 s each on 16 vCPUs (AMD EPYC, Intel Xeon).", "r²SCAN+rVV10 single point of a clean slab, with the search for lower states, in the DFT code (80 atoms): 581 s on 16 vCPUs (Intel Xeon).", "r²SCAN+rVV10 states of a free atom in the DFT code (1 atoms): 25 s on 8 vCPUs (AMD EPYC).", "r²SCAN+rVV10 points that settle a minimum, and its search for lower states, in the DFT code (81 atoms): 1,003 s on 16 vCPUs (Intel Xeon).", "r²SCAN+rVV10 points that settle a saddle, and its search for lower states, in the DFT code (81 atoms): 955 s on 16 vCPUs (AMD EPYC).", "RPBE relaxation of a bulk metal in the DFT code (1 atoms): 8 s on 8 vCPUs (AMD EPYC).", "RPBE relaxation of a clean slab, 2 runs (80 atoms): 124 to 549 s each on 16 vCPUs (AMD EPYC, Intel Xeon).", "RPBE single point of a clean slab, with the search for lower states, in the DFT code (80 atoms): 344 s on 16 vCPUs (AMD EPYC).", "RPBE states of a free atom in the DFT code (1 atoms): 9 s on 8 vCPUs (AMD EPYC).", "RPBE points that settle a minimum, and its search for lower states, in the DFT code (81 atoms): 547 s on 16 vCPUs (AMD EPYC 9R45).", "RPBE points that settle a saddle, and its search for lower states, in the DFT code (81 atoms): 716 s on 16 vCPUs (Intel Xeon 6975P-C)."]}